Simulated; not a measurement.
{"formula": "NbPt2Cu", "space_group": "Pmmn", "property": "orbital make-up of the electronic states", "method": {"name": "r²SCAN, with Löwdin's projections of the states", "program": "our DFT code", "known_error": "In our tests on 61 crystals, our DFT code and VASP agreed within 0.05 eV on a centre and 1 point on a share nine times in ten, but another choice of orbitals often changes a share by 10 to 60% of itself, and typically moves a centre by 0.1 eV, or by 0.3 for an early metal's d and 0.7 for a metal's p."}, "notes": ["Our DFT code projects the states on free atoms' orbitals, made orthogonal by Löwdin's method, and our own script averages over energy, so counts and shares are approximate.", "A shell's centre is the mean energy of the middle 80% of its filled states, over all its element's atoms, and its marks are the means around their 10% and 90% points. Its count includes its share of the bonds, so a formally empty shell has one too.", "Energies are from the Fermi level, and states are counted down to −12 eV, or −17 for Nb 4d. A shell may have gaps between its marks, so its centre is a mean and needn't be a level. Weight in a distant band can pull a mark far out, and the centre too.", "Densities of states are of both spins, and are converged to about 5%, except beside narrow peaks and in dips. Those at the Fermi level are averaged over about 0.1 eV, so beside a steep edge they take in its tail.", "The rest of the states lies in shells that aren't named, such as most elements' outer s, or in no orbital, as between the atoms. Most metals' empty p shells aren't projected on, so their neighbours' counts and shares take in part of that weight.", "These states are calculated without spin–orbit coupling, which would split Pt 5d."], "values": {"filled_shells": {"Nb 4d": {"electrons_per_atom": 4.2, "centre_eV": -3.52, "lower_mark_eV": -6.4, "upper_mark_eV": -0.7}, "Pt 5d": {"electrons_per_atom": 8.9, "centre_eV": -4.19, "lower_mark_eV": -6.2, "upper_mark_eV": -1.9}, "Cu 3d": {"electrons_per_atom": 9.7, "centre_eV": -3.22, "lower_mark_eV": -5.0, "upper_mark_eV": -2.0}}, "states_at_the_fermi_level_per_eV_per_atom": 0.42, "mean_states_per_eV_per_atom_in_ranges_from_the_fermi_level": {"−1.5 to 0 eV": 0.42, "−0.3 to 0 eV": 0.4, "0 to 0.3 eV": 0.45, "0 to 1.5 eV": 0.71}, "shares_at_the_fermi_level_percent": {"Nb 4d": 49, "Pt 5d": 27, "Cu 3d": 6, "the rest": 18}, "states_at_the_fermi_level_per_eV_per_atom_of_its_element": {"Nb 4d": 0.84, "Pt 5d": 0.23, "Cu 3d": 0.11}}, "structure": {"origin_choice": 2, "cell": {"a": 4.558, "b": 5.495, "c": 4.748}, "sites": [["Nb", "2a", 0.25, 0.25, 0.1594], ["Pt", "4e", 0.25, 0.5014, 0.6809], ["Cu", "2b", 0.25, 0.75, 0.1788]], "relaxed_in": "r²SCAN", "starting_structure": "a calculated one from the Open Quantum Materials Database"}, "ground_state": {"method": "r²SCAN", "program": "our DFT code", "energy_above_hull_meV_per_atom": 0, "magnetic_order": "none"}, "notes_on_the_results": {"notes": ["Within 1.5 eV of the Fermi level the density of states, per eV and atom and averaged over about 0.1 eV, is highest (1.31) at the upper end of that range. Within 1.5 eV of the Fermi level it is lowest (0.33) at −0.40 eV."]}, "run_times": {"this_property": ["Our DFT code, r²SCAN single point with density of states (8 atoms, 448 k-points, 2,520-point k-mesh for the density of states): 25 s on 16 vCPUs (AMD EPYC)."]}}